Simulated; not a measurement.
{"formula": "Ag2GeSiTe4", "space_group": "Fmm2", "property": "relaxed structure and formation energy", "method": {"name": "r²SCAN+rVV10", "program": "dft", "known_error": "On compounds with a large volume per atom in our tests, it missed measured formation enthalpies by 0.06 eV per atom and volumes by 1.7% on average. Its competing phases and elements may have used any of our builds. Put on one zero, their energies agreed within 0.13 meV per atom in nine of ten, but about one magnetic run in fifty ended in another state."}, "notes": ["A learned potential took the relaxation's first steps, and DFT finished it. No distortion of lower symmetry was looked for, except any that an order of spins or orbitals brings, so the crystal may be unstable against one.", "The values with spin–orbit coupling rest on a further run, with no atom moved. All the others leave it out.", "The hull is built from a list of measured and predicted phases of these elements, in the same method. Most of those were relaxed by a learned potential and then loosely by DFT, which in a few left the potential's cell as it was.", "In our tests the cohesive energies of 22 transition metals missed by 0.4 eV per atom on average, and a compound carries its elements' errors in proportion.", "A label such as Te1 counts that element's sites, in the structure's order.", "Our list of phases has no other structure of this formula, so none was compared.", "Its two gaps alone don't show whether spin–orbit coupling has inverted the bands.", "r²SCAN+rVV10 puts Cu's and Ag's filled d levels too high, so such a compound's gap is typically 0.6 to 1.1 eV too narrow, and can close."], "caution": "Some of these results are doubtful; see the notes after them.", "values": {"formation_energy_eV_per_atom": -0.009, "energy_above_hull_meV_per_atom": 72, "cohesive_energy_eV_per_atom": 3.16, "band_gap_eV": 0.14, "gap_is_direct": false, "least_direct_gap_eV": 0.22, "density_g_per_cm3": 5.74, "volume_Å3_per_atom": 29.91, "magnetic_order": "none", "formation_energy_with_spin_orbit_eV_per_atom": -0.001, "band_gap_with_spin_orbit_eV": 0.07, "least_direct_gap_with_spin_orbit_eV": 0.2, "dimensions_of_bonding": 3, "is_polar": true, "nearest_neighbours_Å": {"Si–Te": 2.5, "Ag–Te": 2.77, "Ge–Te": 2.8}, "neighbours": {"Ag": "4 Te (2 at 2.77 and 2 at 2.80 Å) [AgTe₄ tetrahedron, angles 95 to 125°]", "Ge": "4 Te (2 at 2.80 and 2 at 2.87 Å) [GeTe₄, with angles of 94, 102 and 145°]", "Si": "4 Te (2 at 2.50 and 2 at 2.58 Å) [SiTe₄ tetrahedron, angles 105 to 122°]", "Te1": "1 Si at 2.50 Å, 2 Ag at 2.80 Å and 1 Ge at 2.87 Å", "Te2": "1 Si at 2.58 Å, 2 Ag at 2.77 Å and 1 Ge at 2.80 Å"}, "lowest_mixture_of_other_formulas": [{"formula": "Ag8SiTe6", "space_group": "Pmn2_1", "share_of_atoms": 0.469, "formation_energy_eV_per_atom": -0.085, "structure_is_from": "Alexandria"}, {"formula": "SiTe2", "space_group": "P2_1/c", "share_of_atoms": 0.281, "formation_energy_eV_per_atom": -0.082, "structure_is_by_analogy": true}, {"formula": "GeTe", "space_group": "R-3m", "share_of_atoms": 0.25, "formation_energy_eV_per_atom": -0.069, "structure_is_from": "Alexandria"}], "energy_above_that_mixture_meV_per_atom": 72}, "structure": {"cell": {"a": 8.201, "b": 9.843, "c": 11.857}, "sites": [["Ag", "8b", 0.25, 0.25, 0], ["Ge", "4a", 0, 0, 0.2319], ["Si", "4a", 0, 0, 0.7604], ["Te", "8c", 0, 0.2222, 0.6589], ["Te", "8d", 0.2497, 0, 0.8922]], "relaxed_in": "r²SCAN+rVV10", "before_relaxation": {"source": "a calculated one from the Alexandria database", "space_group": "Fmm2", "cell": {"a": 8.391, "b": 9.874, "c": 12.195}, "sites": [["Ag", "8b", 0.25, 0.25, 0], ["Ge", "4a", 0, 0, 0.2338], ["Si", "4a", 0, 0, 0.7571], ["Te", "8c", 0, 0.2212, 0.6533], ["Te", "8d", 0.2454, 0, 0.888]]}}, "notes_on_the_results": {"notes": ["With a gap as narrow as this crystal's, r²SCAN+rVV10 can put the wrong valley lowest, as it does in Ge.", "Through its 4 Te, Ag shares corners with 4 Ag (Ag–Te–Ag 94 to 125°), 4 Ge and 4 Si. Through its 4 Te, Ge shares corners with 8 Ag and 4 Si. Through its 4 Te, Si shares corners with 8 Ag and 4 Ge.", "The formation energy is relative to fcc Ag, diamond Ge, diamond Si and trigonal Te.", "No moments survive from a start with parallel spins.", "The band gap is indirect, from Γ to the zone-boundary point k = (1, 0, 0). The least direct gap lies at the zone-boundary point k = (1, 0, 0). Here k is in the reciprocal axes of the conventional cell."]}, "run_times": {"relaxation_and_ground_state": ["The learned potential PET-MAD, first guess at the structure, which DFT may not use (8 atoms): 15 s on 4 vCPUs (AMD EPYC).", "r²SCAN+rVV10 single point, 6 runs (8 atoms): from 9 s (4×4×4 k-mesh, light settings) to 24 s (192 k-points) on 4 vCPUs (AMD EPYC), summing to 1.8 min.", "r²SCAN+rVV10 relaxation (8 atoms, 72 k-points, 7 steps): 36 s on 4 vCPUs (AMD EPYC).", "r²SCAN+rVV10 single point with band energies (8 atoms, 96 k-points, bands at 115 k-points): 18 s on 16 vCPUs (AMD EPYC).", "r²SCAN+rVV10 single point with band energies (8 atoms, 96 k-points, bands at 42 k-points): 29 s on 4 vCPUs (AMD EPYC).", "r²SCAN+rVV10+SOC single point with band energies, 2 runs (8 atoms, 4×4×4 k-mesh): 15 s (with a search for the band edges over many further k-points) and 19 s (bands at 10 k-points) on 16 vCPUs (AMD EPYC).", "Together these used 26 vCPU-minutes."]}}